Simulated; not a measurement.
{"material": "amorphous As₃₃Si₁₆Ge₅Te₄₆", "family": "chalcogenide glasses", "design": {"Ge": 5, "As": 33, "Sb": 0, "Si": 16, "Ga": 0, "chalcogens": {"Te": 100}}, "nominal_atomic_percent": {"As": 33, "Si": 16, "Ge": 5, "Te": 46.0}, "method": "A learned potential (a NEP fitted to r²SCAN-D3) cooled 16 melts of about 400 atoms from 1400 K at 0.5 K/ps in LAMMPS. The melts were cooled under 0.1 GPa, which was then released. The densities and neighbours are the potential's, at 300 K, over the 16 that stayed amorphous. The mean coordination counts an atom's neighbours, which lie within 1.18 times the sum of the covalent radii. The neighbours are counted in the same way. The rest are means over small cells, which the potential quenched faster. r²SCAN-D3 in the DFT code relaxed the atoms without spin, in a cell whose volume the potential had set, and HSE06 was run on the result. A gap lies between a cell's highest filled and lowest empty levels at Γ. The gap without tail states leaves about four orbitals per hundred atoms out of each band. The formation energy is from the elements' crystals, with no correction. The quench is many orders of magnitude faster than any real melt's, and the glass has no hydrogen or pores, so a deposited film may be denser or lighter. This composition may crystallise or unmix when it is really melted. In tests r²SCAN-D3 lowered the potential's resting cells by 20 to 75 meV/atom, so the potential's structures are approximate.", "check_against_measurements": {"summary": "This method's density was compared with 44 bulk chalcogenide glasses. It was 5% low on average and 12% low at worst, and a change between any two was off by 4.4% (root mean square). Between like glasses of one series it did no better than keeping the volume of an atom constant. The error follows the composition, for a reason that is unchecked. Ge–As–Se glasses with at most 25% Ge and at least 60% Se were 6 to 10% too light and GeS₂ 12%, while selenides with 33 to 40% Ge were within 2%, glasses with Ga within about 3%, and tellurides 0 to 5% too light. The number density is the same quantity over the known mean mass, so it has the same errors. No deposited film was compared, and nor was any gap, formation energy or coordination number.", "properties": {"density": {"bar": "met", "least_change_taken_as_resolved": "13%"}, "number density": {"bar": "met", "least_change_taken_as_resolved": "13%"}}}, "density_g_per_cm3": {"mean": 4.741, "standard_error": 0.009}, "atoms_per_nm3": {"mean": 31.187, "standard_error": 0.061}, "mean_coordination": {"mean": 2.786, "standard_error": 0.004}, "formation_energy_ev_per_atom": {"mean": 0.069, "standard_error": 0.003}, "r2scan_gap_ev": {"mean": 0.486, "standard_error": 0.072}, "r2scan_gap_without_tail_states_ev": {"mean": 1.145, "standard_error": 0.023}, "hse06_gap_ev": {"mean": 0.733, "standard_error": 0.099}, "hse06_gap_without_tail_states_ev": {"mean": 1.514, "standard_error": 0.023}, "each_glass_density_g_per_cm3": [4.731, 4.799, 4.694, 4.783, 4.72, 4.732, 4.68, 4.783, 4.785, 4.75, 4.763, 4.73, 4.745, 4.763, 4.713, 4.683], "neighbours": {"As": {"As": {"number": 1.134, "distance_angstrom": 2.51}, "Ge": {"number": 0.157, "distance_angstrom": 2.499}, "Si": {"number": 0.815, "distance_angstrom": 2.405}, "Te": {"number": 0.917, "distance_angstrom": 2.668}}, "Ge": {"As": {"number": 1.034, "distance_angstrom": 2.499}, "Ge": {"number": 0.087, "distance_angstrom": 2.574}, "Si": {"number": 0.087, "distance_angstrom": 2.428}, "Te": {"number": 2.681, "distance_angstrom": 2.668}}, "Si": {"As": {"number": 1.682, "distance_angstrom": 2.405}, "Ge": {"number": 0.027, "distance_angstrom": 2.428}, "Si": {"number": 0.148, "distance_angstrom": 2.357}, "Te": {"number": 2.143, "distance_angstrom": 2.542}}, "Te": {"As": {"number": 0.658, "distance_angstrom": 2.668}, "Ge": {"number": 0.291, "distance_angstrom": 2.668}, "Si": {"number": 0.745, "distance_angstrom": 2.542}, "Te": {"number": 0.378, "distance_angstrom": 2.883}}}, "small_cells": {"asked": 6, "relaxed": 6, "with_hse06": 6, "whose_relaxation_ended_early": 0, "with_crystalline_order": 0}, "run_times": ["a learned potential's quench at 0.5 K/ps in LAMMPS, 4 melts to a run, 4 runs (400 atoms): 4,919 to 5,106 s each on 4 vCPUs (AMD EPYC).", "a learned potential's quench of 6 small cells in LAMMPS (80 atoms): 270 s on 4 vCPUs (Intel Xeon).", "r²SCAN-D3 relaxation, 6 runs (78 to 80 atoms): 115 to 344 s each on 16 vCPUs (AMD EPYC, Intel Xeon).", "r²SCAN-D3 single point, 6 runs (78 to 80 atoms): 9 to 27 s each on 16 vCPUs (AMD EPYC, Intel Xeon).", "HSE06 single point, 6 runs (78 to 80 atoms): 26 to 107 s each on 16 vCPUs (AMD EPYC, Intel Xeon)."]}